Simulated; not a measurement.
{"material": "amorphous Ta₀.₆Al₀.₄O₂.₁ on 4H-SiC", "family": "amorphous insulators on GaN and silicon carbide", "design": {"channel": "4H-SiC", "host": "Ta", "guest": "Al", "share": 0.4, "nitrogen": 0}, "what": "one cell of amorphous Ta₀.₆Al₀.₄O₂.₁", "formula": "Al14Ta20O71", "method": "Quenched from the melt with the learned potential PET-MAD, which also gave the vibrations, and relaxed with its cell in r²SCAN (our DFT code). The gap with vibrations is from one snapshot, so its difference from the gap at rest is noisy. A gap is at Γ. It passes over one filled level for every 20 anions, and up to as many empty ones that are spread over fewer than ten atoms. The optical permittivity is from r²SCAN in VASP.", "check_against_measurements": {"summary": "Barriers for holes were compared with 18 photoemission values from three groups, mostly of simple oxides on GaN. A change of insulator within one group's values was 0.63 eV off, against 1.03 eV for predicting no change, but among the metal oxides alone it was hardly better than predicting no change. Barriers for electrons failed the same check (1.6 eV off, no better than no change), and oxynitrides, the interface's own dipole and the other properties are unchecked.", "properties": {"barrier for holes": {"bar": "missed, with an error in a change of 0.63 eV, where 0.5 was allowed and predicting no change gives 1.03", "least_change_taken_as_resolved": "0.65 eV"}}, "failed": {"barrier for electrons": "an error in a change of 1.63 eV, against a bar of 0.50 and 1.60 for predicting no change"}}, "caveats": ["The hybrid's gaps of these glasses can miss those of real films by about 2 eV either way. Silica's is 9.9 eV against a measured 8.9 (Afanas'ev and Stesmans, 2000), and MgO's barriers on GaN are 2.3 eV for holes and 0.1 for electrons, against a measured 1.2 and 2.8 (Supardan and colleagues, 2019)."], "caution": "Some of these results are doubtful; see the notes after them.", "quench_ps": 13.8, "partly_crystallised": false, "density_g_cm3": 5.717, "optical_permittivity_zz": 3.375, "gap_ev": {"r2scan": 4.352, "hse06": 5.328, "dielectric_dependent_pbe0": 6.541, "dielectric_dependent_pbe0_with_vibrations": 6.615}, "cations": {"Al": {"anions_around": 4.5, "median_bond_angstrom": 1.788}, "Ta": {"anions_around": 5.45, "median_bond_angstrom": 1.955}}, "largest_force_left_ev_angstrom": 0.028, "structure_from_learned_potential": {"lattice_angstrom": [[11.428, 0.0, 0.0], [0.0, 11.428, 0.0], [0.0, 0.0, 11.428]], "sites_fractional": [["Ta", 0.9601, 0.1107, 0.8628], ["O", 0.0658, 0.4514, 0.9799], ["Ta", 0.4713, 0.6489, 0.9685], ["Ta", 0.6324, 0.3619, 0.7413], ["Al", 0.2154, 0.6095, 0.3373], ["O", 0.0195, 0.7213, 0.886], ["O", 0.2696, 0.2063, 0.8796], ["Ta", 0.3119, 0.0546, 0.8719], ["O", 0.9475, 0.2468, 0.328], ["O", 0.9906, 0.0072, 0.7137], ["Ta", 0.6246, 0.9292, 0.2551], ["O", 0.9186, 0.6529, 0.5143], ["O", 0.2977, 0.0144, 0.0349], ["O", 0.3696, 0.1891, 0.2023], ["O", 0.4614, 0.4841, 0.0333], ["O", 0.0167, 0.9996, 0.2272], ["O", 0.2026, 0.2942, 0.3817], ["Al", 0.9423, 0.349, 0.9751], ["O", 0.8889, 0.4269, 0.8494], ["O", 0.8402, 0.1954, 0.9438], ["O", 0.8874, 0.4524, 0.3546], ["Ta", 0.6124, 0.4293, 0.0525], ["O", 0.3124, 0.3947, 0.5882], ["Al", 0.371, 0.0393, 0.1731], ["Al", 0.7294, 0.1644, 0.0518], ["O", 0.636, 0.6132, 0.0495], ["Ta", 0.7395, 0.7192, 0.6043], ["O", 0.2182, 0.9723, 0.7681], ["O", 0.0896, 0.393, 0.2307], ["O", 0.3858, 0.882, 0.4764], ["O", 0.7706, 0.3911, 0.6491], ["O", 0.4811, 0.9399, 0.1741], ["O", 0.2458, 0.3732, 0.0758], ["O", 0.9166, 0.7979, 0.1181], ["Al", 0.2279, 0.7408, 0.1343], ["O", 0.0522, 0.2407, 0.936], ["O", 0.7012, 0.2755, 0.3867], ["Ta", 0.8081, 0.3367, 0.258], ["Al", 0.8336, 0.5886, 0.4015], ["O", 0.7931, 0.1694, 0.1947], ["O", 0.3412, 0.7066, 0.0394], ["O", 0.8673, 0.5757, 0.015], ["Al", 0.1395, 0.0039, 0.1251], ["Al", 0.1175, 0.9317, 0.6585], ["O", 0.4178, 0.6105, 0.8231], ["Ta", 0.6123, 0.0869, 0.7153], ["O", 0.8649, 0.9676, 0.9162], ["O", 0.5035, 0.4453, 0.7012], ["Al", 0.5332, 0.881, 0.5153], ["O", 0.3239, 0.5032, 0.3494], ["O", 0.1328, 0.8477, 0.0764], ["O", 0.1048, 0.5316, 0.4282], ["O", 0.1696, 0.7317, 0.4467], ["Ta", 0.5742, 0.1951, 0.4454], ["Ta", 0.248, 0.8793, 0.3984], ["O", 0.2289, 0.6051, 0.6489], ["O", 0.0613, 0.0143, 0.9685], ["O", 0.6175, 0.2678, 0.0549], ["O", 0.1554, 0.612, 0.1799], ["O", 0.0016, 0.5394, 0.7073], ["Ta", 0.7813, 0.6862, 0.1124], ["O", 0.6831, 0.8249, 0.1248], ["O", 0.9143, 0.0518, 0.4692], ["O", 0.8046, 0.6526, 0.2655], ["Ta", 0.9049, 0.0795, 0.3091], ["Al", 0.8729, 0.0027, 0.6066], ["O", 0.5619, 0.0302, 0.5586], ["O", 0.1407, 0.1601, 0.1462], ["O", 0.6655, 0.0278, 0.031], ["O", 0.447, 0.2853, 0.4176], ["O", 0.7069, 0.6133, 0.4853], ["Ta", 0.2277, 0.2717, 0.2133], ["O", 0.5911, 0.2368, 0.6126], ["Al", 0.3234, 0.3802, 0.4378], ["Al", 0.1854, 0.3314, 0.933], ["O", 0.7855, 0.6399, 0.7461], ["Al", 0.1292, 0.4793, 0.1145], ["O", 0.7735, 0.0937, 0.6797], ["Ta", 0.9791, 0.8518, 0.9814], ["O", 0.4559, 0.0531, 0.7987], ["O", 0.2496, 0.9819, 0.2591], ["O", 0.6783, 0.4367, 0.2076], ["Ta", 0.685, 0.8901, 0.9437], ["O", 0.5487, 0.795, 0.9356], ["O", 0.8174, 0.8604, 0.589], ["Ta", 0.3311, 0.4952, 0.7138], ["O", 0.8677, 0.3623, 0.1065], ["O", 0.2433, 0.424, 0.8244], ["O", 0.6191, 0.2173, 0.8228], ["O", 0.0706, 0.7857, 0.6497], ["O", 0.8035, 0.7663, 0.9351], ["O", 0.5897, 0.7804, 0.6167], ["O", 0.5741, 0.076, 0.3306], ["Al", 0.0456, 0.3842, 0.3837], ["O", 0.1597, 0.9581, 0.5125], ["O", 0.9663, 0.2316, 0.737], ["Ta", 0.9046, 0.5994, 0.8542], ["O", 0.6594, 0.4375, 0.8885], ["O", 0.5988, 0.8375, 0.383], ["O", 0.7832, 0.9693, 0.2861], ["Ta", 0.0809, 0.6452, 0.5696], ["O", 0.6561, 0.9433, 0.7936], ["O", 0.0034, 0.3592, 0.5352], ["Ta", 0.9334, 0.3782, 0.6758], ["O", 0.2821, 0.7548, 0.2769]]}, "structure_after_r2scan": {"lattice_angstrom": [[11.511, 0.21, 0.053], [0.21, 11.582, -0.138], [0.053, -0.138, 11.189]], "sites_fractional": [["Ta", 0.9536, 0.1196, 0.8732], ["O", 0.0786, 0.4564, 0.9788], ["Ta", 0.4869, 0.6483, 0.9693], ["Ta", 0.6296, 0.3596, 0.7447], ["Al", 0.219, 0.612, 0.3361], ["O", 0.0285, 0.7201, 0.8796], ["O", 0.2281, 0.1897, 0.8654], ["Ta", 0.2978, 0.0468, 0.8641], ["O", 0.9502, 0.2468, 0.3251], ["O", 0.983, 0.0099, 0.7188], ["Ta", 0.6302, 0.935, 0.2465], ["O", 0.9154, 0.6558, 0.5132], ["O", 0.2961, 0.0111, 0.0306], ["O", 0.3673, 0.1753, 0.2022], ["O", 0.4769, 0.4939, 0.0436], ["O", 0.0208, 0.9942, 0.2305], ["O", 0.2045, 0.3003, 0.3808], ["Al", 0.9387, 0.3949, 0.9893], ["O", 0.8939, 0.439, 0.8451], ["O", 0.8144, 0.1745, 0.933], ["O", 0.887, 0.4482, 0.3571], ["Ta", 0.6251, 0.4274, 0.0687], ["O", 0.3191, 0.4013, 0.5856], ["Al", 0.3704, 0.0273, 0.171], ["Al", 0.7186, 0.16, 0.056], ["O", 0.6565, 0.6059, 0.0546], ["Ta", 0.7394, 0.7288, 0.5985], ["O", 0.2132, 0.9503, 0.7681], ["O", 0.0878, 0.394, 0.2233], ["O", 0.3852, 0.8826, 0.4763], ["O", 0.7691, 0.3837, 0.6496], ["O", 0.4829, 0.9292, 0.1731], ["O", 0.25, 0.3576, 0.07], ["O", 0.9282, 0.7926, 0.1192], ["Al", 0.2379, 0.7396, 0.1304], ["O", 0.0239, 0.2555, 0.9539], ["O", 0.7076, 0.2649, 0.3922], ["Ta", 0.8031, 0.3334, 0.2654], ["Al", 0.8341, 0.5866, 0.4019], ["O", 0.8027, 0.1746, 0.1883], ["O", 0.3636, 0.7194, 0.0456], ["O", 0.8914, 0.5718, 0.0125], ["Al", 0.1404, 0.0011, 0.1243], ["Al", 0.1067, 0.9273, 0.6597], ["O", 0.4146, 0.6104, 0.8293], ["Ta", 0.6, 0.0917, 0.7154], ["O", 0.8651, 0.9575, 0.9236], ["O", 0.5032, 0.4479, 0.7076], ["Al", 0.5318, 0.8891, 0.5112], ["O", 0.3248, 0.5023, 0.3425], ["O", 0.1416, 0.846, 0.0719], ["O", 0.1043, 0.5353, 0.4224], ["O", 0.1758, 0.7288, 0.4515], ["Ta", 0.5723, 0.195, 0.4425], ["Ta", 0.2478, 0.8761, 0.3997], ["O", 0.2188, 0.6015, 0.6597], ["O", 0.0565, 0.0166, 0.9748], ["O", 0.6108, 0.2686, 0.0671], ["O", 0.1698, 0.6115, 0.1721], ["O", 0.9975, 0.5436, 0.7008], ["Ta", 0.7954, 0.6822, 0.1093], ["O", 0.6966, 0.8216, 0.1227], ["O", 0.9151, 0.0557, 0.4725], ["O", 0.8192, 0.6469, 0.263], ["Ta", 0.9081, 0.081, 0.3099], ["Al", 0.8677, 0.0055, 0.6089], ["O", 0.5518, 0.0389, 0.551], ["O", 0.138, 0.1552, 0.1512], ["O", 0.6628, 0.0214, 0.0509], ["O", 0.4501, 0.2893, 0.4071], ["O", 0.7047, 0.6205, 0.4794], ["Ta", 0.2288, 0.2637, 0.2106], ["O", 0.5836, 0.24, 0.6122], ["Al", 0.3261, 0.3844, 0.4326], ["Al", 0.1718, 0.3254, 0.9286], ["O", 0.7813, 0.6458, 0.7383], ["Al", 0.1467, 0.4769, 0.114], ["O", 0.7583, 0.0938, 0.6736], ["Ta", 0.9869, 0.8492, 0.9822], ["O", 0.4401, 0.0565, 0.7891], ["O", 0.2504, 0.9749, 0.2576], ["O", 0.6668, 0.4338, 0.2359], ["Ta", 0.6962, 0.8899, 0.9462], ["O", 0.5738, 0.7818, 0.9282], ["O", 0.8176, 0.8657, 0.5877], ["Ta", 0.329, 0.495, 0.7206], ["O", 0.829, 0.376, 0.0964], ["O", 0.2495, 0.4111, 0.8261], ["O", 0.6001, 0.2191, 0.8263], ["O", 0.0595, 0.7862, 0.6474], ["O", 0.8158, 0.7567, 0.9305], ["O", 0.5903, 0.7956, 0.6169], ["O", 0.5741, 0.0828, 0.3175], ["Al", 0.0468, 0.3865, 0.3811], ["O", 0.1531, 0.9551, 0.5135], ["O", 0.9627, 0.2319, 0.7396], ["Ta", 0.9075, 0.6124, 0.8435], ["O", 0.6655, 0.428, 0.8944], ["O", 0.609, 0.8502, 0.3802], ["O", 0.7856, 0.9797, 0.2822], ["Ta", 0.0779, 0.6442, 0.5689], ["O", 0.6501, 0.9579, 0.8065], ["O", 0.0086, 0.3617, 0.5353], ["Ta", 0.93, 0.376, 0.6765], ["O", 0.2849, 0.7511, 0.2778]]}, "notes_on_the_results": {"known_limit": "Against 12 measured cases on GaN and SiC, ten of this method's conduction edges were within about 0.8 eV, as often high as low. MgO's was about 3 eV too low, and that of an oxide of Al and Ti 1.5 eV too high. So a change in the barrier for electrons between insulators was no better than predicting none. "}, "run_times": ["r²SCAN and HSE06 on the channel's crystal in our DFT code (8 atoms): 8 s on 16 vCPUs (Intel Xeon).", "melt, quench and vibrations of the glass with PET-MAD, 6 runs (105 atoms): 1,544 to 1,998 s each on 4 vCPUs (AMD EPYC, Intel Xeon).", "r²SCAN relaxation of the glass in our DFT code, 6 runs (105 atoms): 143 to 488 s each on 16 vCPUs (AMD EPYC).", "levels of the glass in our DFT code, once with HSE06 and twice with dielectric-dependent PBE0, 6 runs (105 atoms): 181 to 343 s each on 16 vCPUs (AMD EPYC).", "melt and quench of the insulator on the channel with PET-MAD, 10 runs (273 atoms): 668 to 1,260 s each on 16 vCPUs (AMD EPYC, Intel Xeon).", "r²SCAN relaxation of the stack in our DFT code, 10 runs (369 atoms): 158 to 408 s each on 16 vCPUs (AMD EPYC, Intel Xeon)."]}